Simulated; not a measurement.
{"series": "Permittivity and gap: rutile TiO₂ with n times 1 Be for Ti and 2 Sb for Ti, in the lowest arrangement found, stress-free", "what_changes": "the share", "about": "These values are gathered from the members' own records, and the series may have further members that aren't given here. A pair of members is compared in the methods that have both. The methods disagree on it if two put it in opposite orders, each by more than any stated margin, and it's otherwise too close to tell if one is within that margin. Signs are counted likewise. A percentage is null where the mean size is within the margin. Agreement between methods doesn't show that they're right.", "quantities": [{"quantity": "1000 over the mean static permittivity", "methods_and_checks": [{"for": ["n = 0"], "about": "DFT in VASP at 0 K, in small ordered cells, from structures that the learned potential PET-MAD proposed. Each functional has its own relaxations. A ferroelectric cell's permittivity is that of one frozen domain. So a dopant or strain that makes it more polar can lower it here, and yet raise it at room temperature, by bringing the Curie point nearer. No such permittivity has a check against measurements. Of the checks against measurements that bear on such cells, r²SCAN+rVV10 passed 1 and missed 2, as the members' records say. Undoped rutile TiO₂ is much too soft here. Its permittivity in r²SCAN+rVV10 is about 270 along a and 440 along c, against a measured 90 and 167 at room temperature, and 115 and 251 at 4 K (Samara and Peercy). So it probably turns polar too readily with strain or dopants. In PBEsol even the stress-free crystal distorts, by its vibration at (½, ½, ¼), which the real one doesn't."}, {"for": ["n = 1 in 16 formula units, Ti₁₃BeSb₂O₃₂", "n = 1 in 8 formula units, Ti₅BeSb₂O₁₆"], "about": "DFT in VASP at 0 K, in small ordered cells, from structures that the learned potential PET-MAD proposed. Each functional has its own relaxations. A ferroelectric cell's permittivity is that of one frozen domain. So a dopant or strain that makes it more polar can lower it here, and yet raise it at room temperature, by bringing the Curie point nearer. No such permittivity has a check against measurements. Of the checks against measurements that bear on such cells, r²SCAN+rVV10 passed 1 and missed 3, as the members' records say. It missed the check of changes with doping and alloying. A doped cell is one arrangement in one shape of cell, either of which can decide the sign of a change. Undoped rutile TiO₂ is much too soft here. Its permittivity in r²SCAN+rVV10 is about 270 along a and 440 along c, against a measured 90 and 167 at room temperature, and 115 and 251 at 4 K (Samara and Peercy). So it probably turns polar too readily with strain or dopants. In PBEsol even the stress-free crystal distorts, by its vibration at (½, ½, ¼), which the real one doesn't."}], "members": [{"member": "n = 0", "note": "Its own record lists a doubt.", "r²SCAN+rVV10": 3.1, "PBEsol": 2.1, "LDA": 4.1}, {"member": "n = 1 in 16 formula units, Ti₁₃BeSb₂O₃₂", "note": "By formal charges, its ions' shifts give a polarisation in µC/cm² of 10.9 in r²SCAN+rVV10, 9.9 in PBEsol and 11.9 in the LDA. Its own record lists a doubt.", "r²SCAN+rVV10": 9.3, "PBEsol": 7.4, "LDA": 10.0}, {"member": "n = 1 in 8 formula units, Ti₅BeSb₂O₁₆", "note": "As the cell repeats, its added Be and Sb atoms form an endless network of sites under 4.7 Å apart. By formal charges, its ions' shifts give a polarisation in µC/cm² of 28.2 in r²SCAN+rVV10, 29.4 in PBEsol and 28.4 in the LDA. Its own record lists a doubt.", "r²SCAN+rVV10": 27.5, "PBEsol": 25.7, "LDA": 28.5}], "agreement": {"margin": 0.4, "all methods": {"on_each_member's_sign": {"agree": 3, "disagree": 0}, "on_each_pair's_order": {"agree": 3, "disagree": 0}}, "PBEsol against r²SCAN+rVV10": {"on_each_member's_sign": {"agree": 3, "disagree": 0}, "on_each_pair's_order": {"agree": 3, "disagree": 0}, "mean_difference": -1.57, "mean_absolute_difference_as_percent_of_the_mean_size": 11.8, "mean_absolute_difference_in_changes_between_members_as_percent_of_their_mean_size": 3.7}, "LDA against r²SCAN+rVV10": {"on_each_member's_sign": {"agree": 3, "disagree": 0}, "on_each_pair's_order": {"agree": 3, "disagree": 0}, "mean_difference": 0.9, "mean_absolute_difference_as_percent_of_the_mean_size": 6.8, "mean_absolute_difference_in_changes_between_members_as_percent_of_their_mean_size": 1.2}}}, {"quantity": "the permittivity between fields of ±1 MV/cm along the most polarisable axis", "methods_and_checks": [{"for": ["n = 0"], "about": "DFT in VASP at 0 K, in small ordered cells, from structures that the learned potential PET-MAD proposed. Each functional has its own relaxations. Of the checks against measurements that bear on such cells, r²SCAN+rVV10 passed none and missed 1, as the members' records say."}, {"for": ["n = 1 in 16 formula units, Ti₁₃BeSb₂O₃₂", "n = 1 in 8 formula units, Ti₅BeSb₂O₁₆"], "about": "DFT in VASP at 0 K, in small ordered cells, from structures that the learned potential PET-MAD proposed. Each functional has its own relaxations. Of the checks against measurements that bear on such cells, r²SCAN+rVV10 passed none and missed 1, as the members' records say. A doped cell is one arrangement in one shape of cell, either of which can decide the sign of a change."}], "members": [{"member": "n = 0", "note": "Its own record lists a doubt.", "r²SCAN+rVV10": 304.0, "PBEsol": 415.0, "LDA": 272.0}, {"member": "n = 1 in 16 formula units, Ti₁₃BeSb₂O₃₂", "note": "Its own record lists a doubt.", "r²SCAN+rVV10": 128.0, "PBEsol": 160.0, "LDA": 121.0}, {"member": "n = 1 in 8 formula units, Ti₅BeSb₂O₁₆", "note": "As the cell repeats, its added Be and Sb atoms form an endless network of sites under 4.7 Å apart. Its own record lists a doubt.", "r²SCAN+rVV10": 38.5, "PBEsol": 41.1, "LDA": 37.1}], "agreement": {"margin": 8.2, "all methods": {"on_each_member's_sign": {"agree": 3, "disagree": 0}, "on_each_pair's_order": {"agree": 3, "disagree": 0}}, "PBEsol against r²SCAN+rVV10": {"on_each_member's_sign": {"agree": 3, "disagree": 0}, "on_each_pair's_order": {"agree": 3, "disagree": 0}, "mean_difference": 48.5, "mean_absolute_difference_as_percent_of_the_mean_size": 30.9, "mean_absolute_difference_in_changes_between_members_as_percent_of_their_mean_size": 40.8}, "LDA against r²SCAN+rVV10": {"on_each_member's_sign": {"agree": 3, "disagree": 0}, "on_each_pair's_order": {"agree": 3, "disagree": 0}, "mean_difference": -13.5, "mean_absolute_difference_as_percent_of_the_mean_size": 8.6, "mean_absolute_difference_in_changes_between_members_as_percent_of_their_mean_size": 11.5}}}, {"quantity": "the gap, in eV", "methods_and_checks": [{"for": ["n = 0"], "about": "DFT in VASP at 0 K, in small ordered cells, from structures that the learned potential PET-MAD proposed. Each functional has its own relaxations, but for the hybrids and any G₀W₀, which are on the r²SCAN+rVV10 structures. Of the checks against measurements that bear on such cells, HSE06 passed 1 and missed none, as the members' records say."}, {"for": ["n = 1 in 16 formula units, Ti₁₃BeSb₂O₃₂", "n = 1 in 8 formula units, Ti₅BeSb₂O₁₆"], "about": "DFT in VASP at 0 K, in small ordered cells, from structures that the learned potential PET-MAD proposed. Each functional has its own relaxations, but for the hybrids and any G₀W₀, which are on the r²SCAN+rVV10 structures. Of the checks against measurements that bear on such cells, HSE06 passed 1 and missed none, as the members' records say. A doped cell is one arrangement in one shape of cell, either of which can decide the sign of a change."}], "members": [{"member": "n = 0", "note": "Its own record lists a doubt.", "r²SCAN+rVV10": 2.21, "PBEsol": 1.87, "LDA": 1.84, "HSE06": 3.4, "dielectric-dependent hybrid": 3.0, "G₀W₀": 3.56}, {"member": "n = 1 in 16 formula units, Ti₁₃BeSb₂O₃₂", "note": "Its own record lists a doubt.", "r²SCAN+rVV10": 2.38, "PBEsol": 2.0, "LDA": 1.97, "HSE06": 3.57, "dielectric-dependent hybrid": 3.37}, {"member": "n = 1 in 8 formula units, Ti₅BeSb₂O₁₆", "note": "As the cell repeats, its added Be and Sb atoms form an endless network of sites under 4.7 Å apart. Its own record lists a doubt.", "r²SCAN+rVV10": 2.35, "PBEsol": 1.84, "LDA": 1.89, "HSE06": 3.54, "dielectric-dependent hybrid": 3.55}], "agreement": {"margin": 0.02, "all methods": {"on_each_member's_sign": {"agree": 3, "disagree": 0}, "on_each_pair's_order": {"agree": 1, "disagree": 2}}, "PBEsol against r²SCAN+rVV10": {"on_each_member's_sign": {"agree": 3, "disagree": 0}, "on_each_pair's_order": {"agree": 2, "disagree": 1}, "mean_difference": -0.41, "mean_absolute_difference_as_percent_of_the_mean_size": 17.7, "mean_absolute_difference_in_changes_between_members_as_percent_of_their_mean_size": 100.0}, "LDA against r²SCAN+rVV10": {"on_each_member's_sign": {"agree": 3, "disagree": 0}, "on_each_pair's_order": {"agree": 3, "disagree": 0}, "mean_difference": -0.413, "mean_absolute_difference_as_percent_of_the_mean_size": 17.9, "mean_absolute_difference_in_changes_between_members_as_percent_of_their_mean_size": 52.9}, "HSE06 against r²SCAN+rVV10": {"on_each_member's_sign": {"agree": 3, "disagree": 0}, "on_each_pair's_order": {"agree": 3, "disagree": 0}, "mean_difference": 1.19, "mean_absolute_difference_as_percent_of_the_mean_size": 51.4, "mean_absolute_difference_in_changes_between_members_as_percent_of_their_mean_size": 0.0}, "dielectric-dependent hybrid against r²SCAN+rVV10": {"on_each_member's_sign": {"agree": 3, "disagree": 0}, "on_each_pair's_order": {"agree": 2, "disagree": 1}, "mean_difference": 0.993, "mean_absolute_difference_as_percent_of_the_mean_size": 42.9, "mean_absolute_difference_in_changes_between_members_as_percent_of_their_mean_size": 241.2}}}]}